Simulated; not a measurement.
{"formula": "LaNiIrGa2", "space_group": "P4/nmm", "property": "Mössbauer parameters", "of": {"nucleus": "193Ir"}, "method": {"name": "r²SCAN", "program": "dft", "known_error": "These runs use's own PAW data, which differ from the ground state's."}, "notes": ["Spin–orbit coupling is left out, which can move the gradients at and beside Ir. In our tests it moved some heavy elements' by next to nothing, and Bi's in Bi₂Se₃ by over half."], "structure": {"origin_choice": 2, "cell": {"a": 4.287, "c": 9.801}, "sites": [["La", "2c", 0.25, 0.25, 0.2444], ["Ni", "2c", 0.25, 0.25, 0.6198], ["Ir", "2a", 0.75, 0.25, 0], ["Ga", "2b", 0.75, 0.25, 0.5], ["Ga", "2c", 0.25, 0.25, 0.8668]], "relaxed_in": "r²SCAN", "starting_structure": "a guess, made by putting other elements into another crystal's structure, and relaxing or resizing it with learned potentials"}, "values": {"sites": {"Ir": {"isomer_shift_mm_per_s": 0.03, "quadrupole_splitting_mm_per_s": 4.31, "Vzz_1e21_V_per_m2": 27.9, "asymmetry": 0, "Vzz_axis": "along c"}}}, "ground_state": {"method": "r²SCAN", "program": "dft", "energy_above_hull_meV_per_atom": 2, "magnetic_order": "none"}, "notes_on_the_results": {"notes": ["The parameters are for atoms at rest. Velocities are for the γ ray of 73 keV. The splitting has the sign of eQVzz, for the ground level's tabulated quadrupole moment Q of +751 mb (Stone, IAEA, INDC(NDS)-0833, 2021).", "By Löwdin's projections in the DFT code, Ir's d orbitals hold 8.08 electrons, and dxy + dx²−y² − (dxz + dyz)/2 − dz² is −0.17, with z along the axis of Vzz. These counts move charge from anions to cations, so they compare only between sites with like neighbours, and to about 0.03 electron. A positive imbalance makes Vzz more positive, but uneven p orbitals, which aren't counted, often outweigh it.", "The isomer shift is against Ir metal, from the density at the nucleus by a straight line that is fitted to the measured shifts of 7 sites. So few sites make the known error itself unsure, and five of them are complex ions, which we calculated in salts of our own choice."]}, "run_times": {"this_property": ["r²SCAN single point with electric field gradients (10 atoms, 2,250 k-points): 2.1 min on 4 vCPUs (Intel Xeon).", "r²SCAN single point with electric field gradients on a coarser k-mesh as a check (10 atoms, 1,024 k-points): 77 s on 4 vCPUs (Intel Xeon).", "r²SCAN single point (10 atoms, 486 k-points): 34 s on 4 vCPUs (AMD EPYC).", "Together these used 16 vCPU-minutes."]}}